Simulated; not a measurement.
{"formula": "AgAlSe2", "space_group": "I-42d", "property": "barrier to an ion's migration", "of": {"ion": "Ag", "charge": 1, "mechanism": "interstitial", "path": "the easiest that leads in all three directions"}, "method": {"name": "r²SCAN in a supercell, on paths from nudged elastic bands in the learned potential PET-MAD", "program": "The DFT code, with UPET 0.3.1 and ASE 3.30 for the paths", "known_error": "For insulators' own interstitials we have compared only four barriers with measurements, and plain r²SCAN was 0.2 to 0.4 eV too low for F in three fluorites, and 0.06 for Ag in AgBr."}, "notes": ["The barrier is the least energy, above the lowest form of one isolated interstitial, at which the hops that were found join into one network in three directions. The energy to make the interstitial, its binding to other defects, and zero-point motion are left out.", "The supercell has 64 atoms and repeats every 12.0 Å, with the crystal's lattice held. The interstitial is made by adding Ag⁺, against a uniform background charge, so no polaron goes with it.", "The potential's own values, the hops' lengths, the neighbours at the saddle and the size corrections come from structures that the learned potential PET-MAD relaxed and DFT didn't. The potential was trained on r²SCAN, and has no notion of charge.", "Each energy has its own size correction, for the strain between the defect and its periodic copies, which the potential finds in a cell of 320 atoms.", "Fixed settings of the search for hops, unless a run says otherwise: BFGS relaxes the defect's forms to 0.015 eV/Å or for 150 steps, whichever comes first. A band starts with 5 to 9 images between its ends, and has springs of 1 eV/Å² and the improved tangent. FIRE moves it to 0.3 eV/Å or for 25 steps, and then, with its top image climbing and looser limits for the others, to 0.04 eV/Å or for 80 steps. A band that passes a resting place is split there. A top image that hasn't settled is then moved on its own, by BFGS. A hop is given up if its ends relax to other places, if over 0.12 eV/Å is left on its top image, or if an atom jumps over 2.2 Å between images. In a larger cell BFGS relaxes each form and saddle to 0.01 eV/Å or for 110 steps, with a saddle kept from moving along its band. Any band still running 120 minutes into the search is stopped, and so is any relaxation at 180 minutes.", "Fixed settings of DFT's correction of a hop: it takes up to 10 quasi-Newton steps, which start from the potential's force constants and move no atom over 0.2 Å. They end once the next is predicted to change the energy by under 0.02 eV, or 0.06 after the last that is allowed, and that change is added. A saddle whose first forces reach 0.15 eV/Å (rms) is also tested by a step off it, if any step is left.", "The remaining notes are on the crystal's structure and ground state.", "r²SCAN puts Cu's and Ag's filled d levels too high, so such a compound's gap is typically 0.6 to 1.1 eV too narrow, and can close."], "caution": "Some of these results are doubtful; see the notes after them.", "structure": {"cell": {"a": 6, "c": 10.939}, "sites": [["Ag", "4a", 0, 0, 0], ["Al", "4b", 0, 0, 0.5], ["Se", "8d", 0.2876, 0.25, 0.125]], "relaxed_in": "r²SCAN", "starting_structure": "a measured one from the Crystallography Open Database"}, "values": {"barrier_in_all_three_directions_eV": 0.07, "hops_calculated_in_DFT": [{"between": "form A and form D", "atoms_move_by_Å": [1.57, 0.76], "saddle_above_the_lowest_form_eV": 0.04}, {"between": "form A and form D", "atoms_move_by_Å": [1.58, 0.8], "saddle_above_the_lowest_form_eV": 0.07}, {"between": "form A and form A", "length_Å": 2.32, "saddle_above_the_lowest_form_eV": 0.1}, {"between": "form A and form C", "atoms_move_by_Å": [1.87, 1.57], "saddle_above_the_lowest_form_eV": 0.11}, {"between": "form A and form C", "atoms_move_by_Å": [1.82, 1.58], "saddle_above_the_lowest_form_eV": 0.11}], "energy_above_the_lowest_form_eV": {"form B": 0.0, "form A": 0.0, "form D": 0.04, "form C": 0.11}, "neighbours_of_the_ion_that_moves_farthest": {"at_the_limiting_saddle": "4 Se at 2.53 to 2.95 Å and 1 Ag at 2.68 Å", "nearest_other_atom_there": "Ag at 3.64 Å", "nearest_Se_there_had_they_not_moved": "2.27 to 3.00 Å"}, "size_correction_in_the_barrier_eV": 0.0, "by_the_learned_potential_alone": {"barrier_in_all_three_directions_eV": 0.09, "energies_along_the_limiting_hop_without_size_correction_eV": [0.0, 0.01, 0.04, 0.07, 0.09, 0.1, 0.09], "limiting_hop_bows_by_Å": 0.0}}, "ground_state": {"method": "r²SCAN", "program": "dft", "energy_above_hull_meV_per_atom": 0, "magnetic_order": "none"}, "notes_on_the_results": {"notes": ["As the potential relaxes it, without DFT, the interstitial can rest in several forms. Form A is a pair of Ag atoms 2.75 Å apart, in place of one on a site of Ag. Form B, which is 0.03 eV higher, is a pair of Ag atoms 2.74 Å apart, in place of one on a site of Ag. Form C, which is 0.06 eV higher, is at (0.00, 0.00, 0.23), with 4 Se at 2.66 to 2.70 Å and 3 Al at 3.05 to 3.12 Å. Form D, which is 0.08 eV higher, is at (0.25, 0.31, 0.38), with 6 Se at 2.77 to 3.21 Å, 2 Al at 2.86 Å and 2 Ag at 2.68 Å.", "For the lowest interstitial, the limiting saddle, the other forms and 3 of the other saddles, DFT's energy is that of a structure which the potential relaxed and DFT didn't, since DFT's forces on it were already small.", "On the potential's interstitial and saddle, r²SCAN found forces of 0.04 eV/Å (rms), so small that the energy to be gained by relaxing was only estimated.", "The easiest path, which crosses the crystal along a, or along a like direction in a separate row, takes 0.04 eV, by a calculation that rests partly on structures which only the potential relaxed.", "In the supercell the potential has 0.09 eV for the saddle that limits its own easiest path, and on the same structures, with no atom moved, a second potential, PET-OMat, has 0.13 eV.", "The search follows a limited number of forms and hops, and can miss a lower path. Of 11 candidate hops, 8 were followed to a saddle, and 1 of those proved to be several hops in a row."]}, "run_times": {"this_property": ["The learned potential PET-MAD, relaxations and nudged elastic bands for an interstitial's hops (65 atoms, at least 8 paths, minima and saddles relaxed again with 321 atoms): 2.7 min on 16 vCPUs (Intel Xeon).", "The learned potential PET-MAD, finite-difference Hessian to precondition DFT's steps, 9 runs (65 atoms): 40 to 48 s each on 4 vCPUs (AMD EPYC), summing to 6.7 min.", "r²SCAN single point, 10 runs (65 atoms, 1 k-point, charged cell): 19 to 32 s each on 4 vCPUs (AMD EPYC), summing to 4.2 min.", "Together these used 87 vCPU-minutes."]}}